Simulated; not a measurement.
{"formula": "Sc5IrAu4", "space_group": "P4/mmm", "property": "Mössbauer parameters", "of": {"nucleus": "193Ir"}, "method": {"name": "r²SCAN", "program": "dft", "known_error": "These runs use's own PAW data, which differ from the ground state's."}, "notes": ["Spin–orbit coupling is left out, which can move the gradients at and beside Ir and Au. In our tests it moved some heavy elements' by next to nothing, and Bi's in Bi₂Se₃ by over half."], "structure": {"cell": {"a": 3.32, "c": 17.054}, "sites": [["Sc", "1a", 0, 0, 0], ["Sc", "2g", 0, 0, 0.2042], ["Sc", "2g", 0, 0, 0.4085], ["Ir", "1d", 0.5, 0.5, 0.5], ["Au", "2h", 0.5, 0.5, 0.1005], ["Au", "2h", 0.5, 0.5, 0.3056]], "relaxed_in": "r²SCAN", "starting_structure": "a calculated one from the Alexandria database"}, "values": {"sites": {"Ir": {"isomer_shift_mm_per_s": 1.38, "quadrupole_splitting_mm_per_s": -0.3, "Vzz_1e21_V_per_m2": -1.97, "asymmetry": 0, "Vzz_axis": "along c"}}}, "ground_state": {"method": "r²SCAN", "program": "dft", "energy_above_hull_meV_per_atom": 15, "magnetic_order": "none"}, "notes_on_the_results": {"notes": ["The parameters are for atoms at rest. Velocities are for the γ ray of 73 keV. The splitting has the sign of eQVzz, for the ground level's tabulated quadrupole moment Q of +751 mb (Stone, IAEA, INDC(NDS)-0833, 2021).", "At Ir, a coarser mesh of k-points changes the quadrupole splitting by 0.04 mm/s.", "By Löwdin's projections in the DFT code, Ir's d orbitals hold 8.16 electrons, and dxy + dx²−y² − (dxz + dyz)/2 − dz² is −0.05, with z along the axis of Vzz. These counts move charge from anions to cations, so they compare only between sites with like neighbours, and to about 0.03 electron. A positive imbalance makes Vzz more positive, but uneven p orbitals, which aren't counted, often outweigh it.", "The isomer shift is against Ir metal, from the density at the nucleus by a straight line that is fitted to the measured shifts of 7 sites. So few sites make the known error itself unsure, and five of them are complex ions, which we calculated in salts of our own choice."]}, "run_times": {"this_property": ["r²SCAN single point with electric field gradients (10 atoms, 2,166 k-points): 66 s on 4 vCPUs (Intel Xeon).", "r²SCAN single point with electric field gradients on a coarser k-mesh as a check (10 atoms, 1,024 k-points): 44 s on 4 vCPUs (Intel Xeon).", "r²SCAN single point (10 atoms, 484 k-points): 27 s on 4 vCPUs (AMD EPYC).", "Together these used 9.1 vCPU-minutes."]}}